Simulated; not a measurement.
{"material": "amorphous Sm₀.₇B₀.₃O₁.₅ on Si", "family": "amorphous insulators on silicon, germanium and other cubic channels", "design": {"channel": "Si", "host": "Sm", "guest": "B", "share": 0.3, "nitrogen": 0}, "what": "one periodic stack of amorphous Sm₀.₇B₀.₃O₁.₅ and Si(001), with two interfaces", "formula": "Sm32B14O85Si88", "method": "A stack is periodic, with two abrupt interfaces on Si(001), and has no native oxide, interlayer, hydrogen or fixed charge. The insulator has just enough extra anions to take the electrons of the faces' cut bonds. The insulator was melted and quenched between the faces by the learned potential PET-MAD, with every mass set to 25 u, under restraints that keep the channel whole, its back bonds free of anions, the anions apart and the film unpolarised. Then r²SCAN relaxed it for up to about eight steps at one k-point, with the channel's inner planes held, and lined up the two sides by the potentials at their atoms. The insulator's edges are medians over 6 cells of the glass alone, which PET-MAD quenched and r²SCAN relaxed. They are from PBE0 with 1/ε∞ of exact exchange, in one snapshot of PET-MAD's zero-point and 300 K vibrations. The channel's edges are HSE06's at r²SCAN's lattice, with the valence edge raised as spin–orbit coupling raises r²SCAN's. The code is our DFT code, but for the channel's lattice and spin–orbit shift and the glass's ε∞, which are VASP's.", "check_against_measurements": {"summary": "This method failed its check, against internal photoemission from one group on 12 channels and photoemission from seven groups on silicon. Between channels, a change in the insulator's conduction edge over the channel's valence edge was 0.68 eV off (root mean square), where 0.5 was allowed and predicting no change gives 0.70. A change of insulator was 0.69 eV off for electrons, against 0.64, and 0.87 for holes, against 0.92. Without silica, both were about twice as far off as predicting no change. Against internal photoemission, the conduction edges of insulators other than silica lay 0.5 eV too low on silicon, on average, and 0.5 eV too high on germanium. Barriers for holes were 0.7 eV too high on average, and Al₂O₃'s and HfO₂'s on silicon 0.9 to 2.3 eV too high. Nine of the alloy channels weren't compared, SiGe among them. The channel's gap, which the barrier for electrons subtracts, is unchecked, as are the density, the permittivity and the bonds.", "properties": {}}, "known_limit": "Where our DFT code holds a lanthanide's 4f shell in the core, it uses pslibrary's PAW files with an added f projector. That projector was set by agreement with VASP, so a repeat in VASP isn't wholly independent.", "caveats": ["The potential feels no long-range field, and it sets where the ions near the interface end up, and so the interface's dipole. Melting eight pairs again in r²SCAN moved their mean barriers by up to 0.7 eV, and the standard errors leave that out.", "A stack has a gap if r²SCAN gives it over 0.3 eV at its one k-point. The others are averaged in, and the mean is unsound if they are the majority.", "The learned potential treated Sm as Y. DFT has Sm with its 4f shell in the core, so the edges leave out any 4f levels.", "By our own rule, a cell is partly crystallised if its cations' strongest Bragg peak is over half a perfect crystal's. Glassy ones have 0.15 to 0.4 of it, and some lie between.", "The hybrid's gaps of these glasses can miss those of real films by about 2 eV either way. Silica's is 9.9 eV against a measured 8.9 (Afanas'ev and Stesmans, 2000)."], "this_stack": {"electron_barrier_ev": 2.216, "hole_barrier_ev": 2.787, "r2scan_gap_at_one_k_point_ev": 0.744}, "mean_of_all_stacks": {"electron_barrier_ev": 2.114, "hole_barrier_ev": 2.889, "percent_with_a_gap": 100.0}, "partly_crystallised": false, "strongest_bragg_peak_of_the_cations": 0.276, "mean_atom_of_the_channel_faces": {"bonds_to_insulator_anions": 2.062, "bonds_to_insulator_cations": 0.0, "bonds_along_the_face": 0.0, "share_with_under_four_bonds": 0.0}, "largest_force_left_ev_angstrom": 0.133, "quench_ps": 14.1, "structure_from_learned_potential": {"lattice_angstrom": [[10.88, 0.0, 0.0], [0.0, 10.88, 0.0], [0.0, 0.0, 30.375]], "sites_fractional": [["Si", 0.0244, 0.0134, 0.4514], ["Si", 0.2351, 0.2102, 0.4738], ["Si", 0.9858, 0.4837, 0.444], ["Si", 0.2826, 0.7694, 0.4492], ["Si", 0.4875, 0.9776, 0.4428], ["Si", 0.7948, 0.2598, 0.4491], ["Si", 0.5171, 0.5085, 0.4435], ["Si", 0.7155, 0.7255, 0.44], ["Si", 0.133, 0.3653, 0.4058], ["Si", 0.3647, 0.1317, 0.4093], ["Si", 0.1339, 0.8759, 0.406], ["Si", 0.3737, 0.6207, 0.4017], ["Si", 0.6328, 0.3605, 0.4063], ["Si", 0.8894, 0.1199, 0.402], ["Si", 0.6226, 0.8744, 0.3967], ["Si", 0.8731, 0.6236, 0.4016], ["Si", 0.0064, 0.2535, 0.3579], ["Si", 0.2525, 0.004, 0.3597], ["Si", 0.0025, 0.7528, 0.3599], ["Si", 0.2446, 0.4958, 0.3589], ["Si", 0.4971, 0.2464, 0.3612], ["Si", 0.7545, 0.0029, 0.3576], ["Si", 0.4958, 0.746, 0.3558], ["Si", 0.7471, 0.4951, 0.3584], ["Si", 0.125, 0.125, 0.3134], ["Si", 0.375, 0.375, 0.3134], ["Si", 0.125, 0.625, 0.3134], ["Si", 0.375, 0.875, 0.3134], ["Si", 0.625, 0.125, 0.3134], ["Si", 0.875, 0.375, 0.3134], ["Si", 0.625, 0.625, 0.3134], ["Si", 0.875, 0.875, 0.3134], ["Si", 0.0, 0.0, 0.2686], ["Si", 0.25, 0.25, 0.2686], ["Si", 0.0, 0.5, 0.2686], ["Si", 0.25, 0.75, 0.2686], ["Si", 0.5, 0.0, 0.2686], ["Si", 0.75, 0.25, 0.2686], ["Si", 0.5, 0.5, 0.2686], ["Si", 0.75, 0.75, 0.2686], ["Si", 0.125, 0.375, 0.2239], ["Si", 0.375, 0.125, 0.2239], ["Si", 0.125, 0.875, 0.2239], ["Si", 0.375, 0.625, 0.2239], ["Si", 0.625, 0.375, 0.2239], ["Si", 0.875, 0.125, 0.2239], ["Si", 0.625, 0.875, 0.2239], ["Si", 0.875, 0.625, 0.2239], ["Si", 0.0, 0.25, 0.1791], ["Si", 0.25, 0.0, 0.1791], ["Si", 0.0, 0.75, 0.1791], ["Si", 0.25, 0.5, 0.1791], ["Si", 0.5, 0.25, 0.1791], ["Si", 0.75, 0.0, 0.1791], ["Si", 0.5, 0.75, 0.1791], ["Si", 0.75, 0.5, 0.1791], ["Si", 0.125, 0.125, 0.1343], ["Si", 0.375, 0.375, 0.1343], ["Si", 0.125, 0.625, 0.1343], ["Si", 0.375, 0.875, 0.1343], ["Si", 0.625, 0.125, 0.1343], ["Si", 0.875, 0.375, 0.1343], ["Si", 0.625, 0.625, 0.1343], ["Si", 0.875, 0.875, 0.1343], ["Si", 0.9992, 0.0008, 0.0894], ["Si", 0.2492, 0.2513, 0.09], ["Si", 0.999, 0.5036, 0.0901], ["Si", 0.2511, 0.7528, 0.0871], ["Si", 0.4972, 0.0021, 0.0864], ["Si", 0.7476, 0.2497, 0.089], ["Si", 0.4981, 0.5035, 0.0912], ["Si", 0.745, 0.7578, 0.0917], ["Si", 0.1261, 0.3801, 0.0461], ["Si", 0.3718, 0.1345, 0.0419], ["Si", 0.1285, 0.8856, 0.0426], ["Si", 0.3847, 0.6284, 0.0434], ["Si", 0.6217, 0.3807, 0.0469], ["Si", 0.8684, 0.1206, 0.0441], ["Si", 0.6234, 0.8713, 0.0423], ["Si", 0.8812, 0.6445, 0.0499], ["Si", 0.0168, 0.2334, 0.0062], ["Si", 0.2301, 0.0298, 0.9954], ["Si", 0.9822, 0.7804, 1.0], ["Si", 0.266, 0.4921, 0.0026], ["Si", 0.4748, 0.2879, 0.0001], ["Si", 0.7633, 0.9751, 0.9969], ["Si", 0.5356, 0.7186, 0.9942], ["Si", 0.7445, 0.5269, 0.0119], ["O", 0.3819, 0.2768, 0.6166], ["O", 0.2234, 0.183, 0.889], ["B", 0.1559, 0.6771, 0.9417], ["O", 0.2623, 0.0226, 0.8123], ["B", 0.7391, 0.7083, 0.5299], ["B", 0.3246, 0.992, 0.775], ["O", 0.0551, 0.4801, 0.8779], ["O", 0.9537, 0.2854, 0.9587], ["O", 0.0879, 0.8233, 0.5872], ["O", 0.1147, 0.0919, 0.6259], ["Sm", 0.8963, 0.222, 0.5565], ["Sm", 0.691, 0.1905, 0.906], ["O", 0.0988, 0.6118, 0.582], ["Sm", 0.8238, 0.96, 0.7249], ["Sm", 0.5679, 0.7664, 0.8006], ["O", 0.7999, 0.8616, 0.654], ["Sm", 0.1463, 0.1105, 0.6984], ["Sm", 0.3963, 0.3017, 0.8989], ["O", 0.7986, 0.3712, 0.9131], ["Sm", 0.8692, 0.6492, 0.7818], ["O", 0.9921, 0.6299, 0.7271], ["Sm", 0.0388, 0.7466, 0.5214], ["Sm", 0.7692, 0.5259, 0.5901], ["O", 0.6915, 0.0188, 0.953], ["Sm", 0.2007, 0.222, 0.8204], ["Sm", 0.8539, 0.2545, 0.794], ["O", 0.6341, 0.0049, 0.7007], ["O", 0.5662, 0.0147, 0.4867], ["O", 0.2608, 0.9587, 0.7368], ["Sm", 0.4075, 0.336, 0.5425], ["B", 0.1081, 0.713, 0.6096], ["O", 0.8756, 0.8785, 0.9837], ["O", 0.0265, 0.9448, 0.7002], ["O", 0.0884, 0.2611, 0.5777], ["O", 0.4493, 0.5981, 0.8149], ["O", 0.8866, 0.3759, 0.46], ["O", 0.6036, 0.3336, 0.6789], ["Sm", 0.8152, 0.3023, 0.6775], ["B", 0.1754, 0.4668, 0.862], ["O", 0.3408, 0.1443, 0.6796], ["O", 0.6364, 0.6545, 0.5445], ["O", 0.8896, 0.4586, 0.8251], ["B", 0.5959, 0.3133, 0.7233], ["O", 0.5225, 0.465, 0.8972], ["Sm", 0.6901, 0.0341, 0.6311], ["O", 0.2731, 0.469, 0.8893], ["O", 0.3906, 0.8716, 0.4635], ["O", 0.9496, 0.3633, 0.7326], ["O", 0.8366, 0.0605, 0.7862], ["O", 0.285, 0.978, 0.9504], ["O", 0.6854, 0.2827, 0.8362], ["O", 0.6314, 0.582, 0.6396], ["O", 0.6459, 0.6158, 0.9866], ["O", 0.4284, 0.8268, 0.5691], ["O", 0.8516, 0.028, 0.5753], ["Sm", 0.0975, 0.4451, 0.5449], ["Sm", 0.5606, 0.9217, 0.9004], ["B", 0.0987, 0.217, 0.6199], ["O", 0.6226, 0.92, 0.5711], ["Sm", 0.3506, 0.4695, 0.7728], ["O", 0.7334, 0.7739, 0.7474], ["Sm", 0.1107, 0.7884, 0.7348], ["O", 0.7411, 0.7824, 0.4907], ["B", 0.0707, 0.3314, 0.7411], ["O", 0.8506, 0.4629, 0.9811], ["O", 0.363, 0.5108, 0.5774], ["O", 0.3859, 0.2906, 0.824], ["O", 0.108, 0.1237, 0.4752], ["O", 0.2007, 0.5781, 0.9661], ["O", 0.462, 0.4762, 0.4918], ["B", 0.9826, 0.4107, 0.8497], ["O", 0.0836, 0.2128, 0.759], ["O", 0.1693, 0.4014, 0.7308], ["Sm", 0.055, 0.5094, 0.6776], ["O", 0.4762, 0.765, 0.7232], ["O", 0.3606, 0.3837, 0.9823], ["O", 0.2426, 0.7187, 0.4982], ["O", 0.1219, 0.7029, 0.6537], ["B", 0.3938, 0.1691, 0.6391], ["O", 0.524, 0.114, 0.8753], ["Sm", 0.0314, 0.1451, 0.9063], ["O", 0.0564, 0.9669, 0.8778], ["Sm", 0.4031, 0.6288, 0.8858], ["O", 0.4256, 0.827, 0.8598], ["O", 0.2242, 0.3429, 0.5001], ["O", 0.7043, 0.6355, 0.8232], ["Sm", 0.6867, 0.4734, 0.8597], ["O", 0.5325, 0.2423, 0.9545], ["O", 0.8547, 0.1082, 0.6689], ["B", 0.3894, 0.6707, 0.7217], ["O", 0.6133, 0.6229, 0.4532], ["O", 0.4938, 0.325, 0.7486], ["O", 0.4507, 0.0038, 0.7713], ["O", 0.0336, 0.5607, 0.4873], ["O", 0.8785, 0.4739, 0.6477], ["O", 0.4974, 0.7584, 0.9451], ["Sm", 0.447, 0.9645, 0.6947], ["O", 0.8487, 0.6994, 0.5511], ["Sm", 0.2466, 0.9251, 0.8813], ["Sm", 0.446, 0.0281, 0.5463], ["Sm", 0.6596, 0.7358, 0.6807], ["O", 0.735, 0.2436, 0.6033], ["O", 0.2804, 0.6763, 0.7436], ["O", 0.7886, 0.181, 0.4956], ["Sm", 0.9708, 0.9436, 0.6287], ["O", 0.1124, 0.1308, 0.9826], ["O", 0.7042, 0.2722, 0.7431], ["O", 0.9582, 0.9306, 0.4904], ["O", 0.0054, 0.284, 0.8473], ["Sm", 0.7558, 0.9806, 0.5147], ["O", 0.5679, 0.1939, 0.5541], ["O", 0.975, 0.8137, 0.7912], ["O", 0.0442, 0.7258, 0.9553], ["O", 0.6845, 0.8801, 0.85], ["O", 0.8498, 0.1042, 0.8823], ["O", 0.3293, 0.1492, 0.5111], ["Sm", 0.5374, 0.1784, 0.8027], ["O", 0.5363, 0.8412, 0.6376], ["O", 0.4639, 0.0708, 0.6228], ["O", 0.22, 0.7253, 0.908], ["O", 0.4204, 0.558, 0.7036], ["O", 0.0824, 0.2884, 0.6565], ["O", 0.9027, 0.4151, 0.5525], ["B", 0.6325, 0.2767, 0.5787], ["Sm", 0.8785, 0.9385, 0.8412], ["Sm", 0.4762, 0.4613, 0.6418], ["O", 0.1866, 0.4397, 0.8182], ["B", 0.8658, 0.3775, 0.9495], ["O", 0.5963, 0.3968, 0.5781], ["Sm", 0.4265, 0.6475, 0.5341], ["B", 0.5322, 0.8515, 0.5933]]}, "structure_after_r2scan": {"lattice_angstrom": [[10.88, 0.0, 0.0], [0.0, 10.88, 0.0], [0.0, 0.0, 30.375]], "sites_fractional": [["Si", 0.0222, 0.0158, 0.4469], ["Si", 0.2356, 0.2016, 0.467], ["Si", 0.9896, 0.4803, 0.4421], ["Si", 0.2888, 0.7598, 0.4502], ["Si", 0.486, 0.9737, 0.4412], ["Si", 0.7962, 0.2623, 0.4463], ["Si", 0.5213, 0.5052, 0.4406], ["Si", 0.7203, 0.721, 0.4378], ["Si", 0.1358, 0.3597, 0.4051], ["Si", 0.3657, 0.1248, 0.4074], ["Si", 0.1371, 0.8703, 0.4065], ["Si", 0.3745, 0.616, 0.4007], ["Si", 0.6354, 0.3594, 0.4038], ["Si", 0.8885, 0.1219, 0.3991], ["Si", 0.6253, 0.8725, 0.3967], ["Si", 0.8762, 0.6196, 0.4001], ["Si", 0.0069, 0.2557, 0.3563], ["Si", 0.2515, 0.0004, 0.3588], ["Si", 0.003, 0.7523, 0.3593], ["Si", 0.2425, 0.4937, 0.3582], ["Si", 0.4963, 0.2449, 0.3602], ["Si", 0.7533, 0.0025, 0.3567], ["Si", 0.4957, 0.745, 0.3558], ["Si", 0.7478, 0.4948, 0.357], ["Si", 0.125, 0.125, 0.3134], ["Si", 0.375, 0.375, 0.3134], ["Si", 0.125, 0.625, 0.3134], ["Si", 0.375, 0.875, 0.3134], ["Si", 0.625, 0.125, 0.3134], ["Si", 0.875, 0.375, 0.3134], ["Si", 0.625, 0.625, 0.3134], ["Si", 0.875, 0.875, 0.3134], ["Si", 0.0, 0.0, 0.2686], ["Si", 0.25, 0.25, 0.2686], ["Si", 0.0, 0.5, 0.2686], ["Si", 0.25, 0.75, 0.2686], ["Si", 0.5, 0.0, 0.2686], ["Si", 0.75, 0.25, 0.2686], ["Si", 0.5, 0.5, 0.2686], ["Si", 0.75, 0.75, 0.2686], ["Si", 0.125, 0.375, 0.2239], ["Si", 0.375, 0.125, 0.2239], ["Si", 0.125, 0.875, 0.2239], ["Si", 0.375, 0.625, 0.2239], ["Si", 0.625, 0.375, 0.2239], ["Si", 0.875, 0.125, 0.2239], ["Si", 0.625, 0.875, 0.2239], ["Si", 0.875, 0.625, 0.2239], ["Si", 0.0, 0.25, 0.1791], ["Si", 0.25, 0.0, 0.1791], ["Si", 0.0, 0.75, 0.1791], ["Si", 0.25, 0.5, 0.1791], ["Si", 0.5, 0.25, 0.1791], ["Si", 0.75, 0.0, 0.1791], ["Si", 0.5, 0.75, 0.1791], ["Si", 0.75, 0.5, 0.1791], ["Si", 0.125, 0.125, 0.1343], ["Si", 0.375, 0.375, 0.1343], ["Si", 0.125, 0.625, 0.1343], ["Si", 0.375, 0.875, 0.1343], ["Si", 0.625, 0.125, 0.1343], ["Si", 0.875, 0.375, 0.1343], ["Si", 0.625, 0.625, 0.1343], ["Si", 0.875, 0.875, 0.1343], ["Si", 0.0008, 0.9989, 0.0895], ["Si", 0.2463, 0.2532, 0.0904], ["Si", 0.9982, 0.5035, 0.0909], ["Si", 0.2505, 0.7528, 0.0878], ["Si", 0.4969, 0.002, 0.0873], ["Si", 0.7485, 0.2482, 0.0889], ["Si", 0.5015, 0.4996, 0.0918], ["Si", 0.7429, 0.7588, 0.0922], ["Si", 0.1229, 0.3821, 0.0457], ["Si", 0.3684, 0.1325, 0.0441], ["Si", 0.1289, 0.8832, 0.0419], ["Si", 0.383, 0.6245, 0.0464], ["Si", 0.624, 0.3783, 0.0459], ["Si", 0.8687, 0.1165, 0.0443], ["Si", 0.6213, 0.8723, 0.0424], ["Si", 0.8777, 0.6418, 0.0519], ["Si", 0.0145, 0.2327, 0.0072], ["Si", 0.2307, 0.0305, 0.9955], ["Si", 0.9802, 0.7724, 0.0026], ["Si", 0.2688, 0.4898, 0.0038], ["Si", 0.4714, 0.2821, 0.0027], ["Si", 0.7674, 0.969, 0.997], ["Si", 0.53, 0.7139, 0.9985], ["Si", 0.7438, 0.5283, 0.0113], ["O", 0.3886, 0.2442, 0.6104], ["O", 0.2093, 0.1574, 0.8831], ["B", 0.1524, 0.6689, 0.943], ["O", 0.2621, 0.0225, 0.8072], ["B", 0.7553, 0.6979, 0.5265], ["B", 0.331, 0.9783, 0.7731], ["O", 0.04, 0.5061, 0.8672], ["O", 0.9434, 0.2861, 0.961], ["O", 0.1129, 0.8329, 0.5767], ["O", 0.1288, 0.1045, 0.6273], ["Sm", 0.9352, 0.2123, 0.5471], ["Sm", 0.6811, 0.1935, 0.9071], ["O", 0.1109, 0.6182, 0.5888], ["Sm", 0.8248, 0.9472, 0.7245], ["Sm", 0.569, 0.7728, 0.8034], ["O", 0.815, 0.8493, 0.6523], ["Sm", 0.1604, 0.1253, 0.7002], ["Sm", 0.3805, 0.2888, 0.9007], ["O", 0.7971, 0.3716, 0.9113], ["Sm", 0.8806, 0.6356, 0.781], ["O", 0.9825, 0.6661, 0.7171], ["Sm", 0.0362, 0.7536, 0.5141], ["Sm", 0.7646, 0.4978, 0.5822], ["O", 0.7023, 0.0141, 0.9518], ["Sm", 0.1849, 0.2264, 0.8139], ["Sm", 0.8423, 0.2212, 0.8044], ["O", 0.6388, 0.0154, 0.6994], ["O", 0.5584, 0.0203, 0.485], ["O", 0.2733, 0.9571, 0.7334], ["Sm", 0.4142, 0.3029, 0.5363], ["B", 0.1274, 0.7348, 0.6054], ["O", 0.8765, 0.8696, 0.9833], ["O", 0.0358, 0.9573, 0.7044], ["O", 0.1318, 0.2585, 0.5729], ["O", 0.4901, 0.5774, 0.8198], ["O", 0.8888, 0.3761, 0.4602], ["O", 0.623, 0.3281, 0.6777], ["Sm", 0.8424, 0.2989, 0.6762], ["B", 0.1617, 0.4781, 0.8542], ["O", 0.361, 0.1391, 0.6795], ["O", 0.6548, 0.6324, 0.5359], ["O", 0.8689, 0.4447, 0.8217], ["B", 0.619, 0.3049, 0.7225], ["O", 0.5134, 0.4525, 0.9023], ["Sm", 0.6983, 0.0265, 0.6269], ["O", 0.2532, 0.4598, 0.8835], ["O", 0.3922, 0.8673, 0.4642], ["O", 0.9883, 0.4118, 0.7238], ["O", 0.7955, 0.0277, 0.7902], ["O", 0.2917, 0.9839, 0.95], ["O", 0.6635, 0.2797, 0.8374], ["O", 0.5931, 0.5748, 0.6223], ["O", 0.6437, 0.6184, 0.9873], ["O", 0.4357, 0.799, 0.5759], ["O", 0.8651, 0.0256, 0.5732], ["Sm", 0.1358, 0.4551, 0.5437], ["Sm", 0.5259, 0.928, 0.9104], ["B", 0.1148, 0.2275, 0.6161], ["O", 0.6262, 0.8932, 0.5662], ["Sm", 0.3674, 0.4566, 0.7737], ["O", 0.734, 0.7527, 0.7458], ["Sm", 0.1225, 0.7976, 0.7391], ["O", 0.7609, 0.7736, 0.488], ["B", 0.0692, 0.3289, 0.7397], ["O", 0.8473, 0.4747, 0.9773], ["O", 0.3464, 0.4751, 0.5723], ["O", 0.3768, 0.2865, 0.8217], ["O", 0.099, 0.1286, 0.4721], ["O", 0.2219, 0.5737, 0.9624], ["O", 0.4737, 0.4602, 0.4885], ["B", 0.9681, 0.4178, 0.847], ["O", 0.0234, 0.2158, 0.7568], ["O", 0.1965, 0.3265, 0.7373], ["Sm", 0.0394, 0.546, 0.6648], ["O", 0.4916, 0.7358, 0.7178], ["O", 0.3594, 0.3788, 0.9837], ["O", 0.2543, 0.7036, 0.4989], ["O", 0.1305, 0.7528, 0.6498], ["B", 0.3974, 0.1432, 0.6364], ["O", 0.4983, 0.1186, 0.878], ["Sm", 0.0179, 0.1429, 0.9071], ["O", 0.0316, 0.9519, 0.8854], ["Sm", 0.3903, 0.6226, 0.8928], ["O", 0.41, 0.8145, 0.8622], ["O", 0.2373, 0.3348, 0.4925], ["O", 0.7375, 0.6752, 0.8343], ["Sm", 0.6653, 0.4864, 0.8556], ["O", 0.5209, 0.2235, 0.9577], ["O", 0.865, 0.1005, 0.6661], ["B", 0.3974, 0.653, 0.7197], ["O", 0.613, 0.6232, 0.4503], ["O", 0.5159, 0.3112, 0.7479], ["O", 0.4566, 0.9648, 0.7746], ["O", 0.0412, 0.5575, 0.4845], ["O", 0.8422, 0.5187, 0.6509], ["O", 0.4778, 0.7478, 0.9502], ["Sm", 0.4598, 0.9378, 0.692], ["O", 0.8596, 0.6913, 0.5507], ["Sm", 0.2291, 0.9282, 0.879], ["Sm", 0.4316, 0.9951, 0.5453], ["Sm", 0.6964, 0.6905, 0.6739], ["O", 0.765, 0.256, 0.5979], ["O", 0.2951, 0.6692, 0.7458], ["O", 0.7847, 0.1879, 0.4931], ["Sm", 0.9912, 0.9389, 0.63], ["O", 0.114, 0.1338, 0.9827], ["O", 0.732, 0.2766, 0.7415], ["O", 0.9539, 0.9393, 0.4864], ["O", 0.0073, 0.2955, 0.85], ["Sm", 0.7504, 0.9839, 0.5133], ["O", 0.6002, 0.1473, 0.5611], ["O", 0.9841, 0.8058, 0.7952], ["O", 0.0407, 0.6991, 0.9613], ["O", 0.6483, 0.9029, 0.8565], ["O", 0.8419, 0.1126, 0.8722], ["O", 0.3207, 0.1263, 0.5059], ["Sm", 0.528, 0.156, 0.8039], ["O", 0.571, 0.8296, 0.6377], ["O", 0.4497, 0.0349, 0.6205], ["O", 0.2012, 0.725, 0.908], ["O", 0.4097, 0.536, 0.7016], ["O", 0.0711, 0.3067, 0.6481], ["O", 0.938, 0.4099, 0.557], ["B", 0.6532, 0.2538, 0.5758], ["Sm", 0.8539, 0.9059, 0.847], ["Sm", 0.4669, 0.4313, 0.6407], ["O", 0.1788, 0.4574, 0.8105], ["B", 0.8609, 0.3816, 0.9485], ["O", 0.5963, 0.3653, 0.5699], ["Sm", 0.4427, 0.6224, 0.5374], ["B", 0.5473, 0.8299, 0.5942]]}, "definitions": "The barrier for holes is the channel's valence edge less the insulator's, and that for electrons is the insulator's conduction edge less the channel's. By our own rule, the glass's valence edge passes over one filled level for every 20 anions, which in oxides usually puts it 0.2 to 0.7 eV under the highest, and with nitrogen can put it further. Its conduction edge passes over up to as many empty levels that are spread over fewer than ten atoms.", "run_times": ["r²SCAN and HSE06 on the channel's crystal in our DFT code (8 atoms): 26 s on 16 vCPUs (Intel Xeon).", "melt, quench and vibrations of the glass with PET-MAD, 6 runs (100 atoms): 1,105 to 3,260 s each on 4 vCPUs (AMD EPYC, Intel Xeon).", "r²SCAN relaxation of the glass in our DFT code, 6 runs (100 atoms): 294 to 645 s each on 16 vCPUs (AMD EPYC, Intel Xeon).", "levels of the glass in our DFT code, once with HSE06 and twice with dielectric-dependent PBE0, 6 runs (100 atoms): 169 to 279 s each on 16 vCPUs (AMD EPYC, Intel Xeon).", "melt and quench of the insulator on the channel with PET-MAD, 10 runs (219 atoms): 625 to 1,197 s each on 16 vCPUs (AMD EPYC, Intel Xeon).", "r²SCAN relaxation of the stack in our DFT code, 10 runs (219 atoms): 126 to 310 s each on 16 vCPUs (AMD EPYC, Intel Xeon)."]}